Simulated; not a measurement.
{"formula": "La6Zr8F47", "space_group": "C2", "property": "relaxed structure and formation energy", "method": {"name": "r²SCAN", "program": "dft", "known_error": "On oxides and halides in our tests, it missed measured formation enthalpies by 0.07 eV per atom and volumes by 1% on average. Its competing phases and elements may have used any of our builds. Put on one zero, their energies agreed within 0.13 meV per atom in nine of ten, but about one magnetic run in fifty ended in another state."}, "notes": ["DFT took every step of the relaxation. No distortion of lower symmetry was looked for, except any that an order of spins or orbitals brings, so the crystal may be unstable against one.", "The hull is built from a list of measured and predicted phases of these elements, in the same method. Most of those were relaxed by a learned potential and then loosely by DFT, which in a few left the potential's cell as it was.", "In our tests the cohesive energies of 22 transition metals missed by 0.4 eV per atom on average, and a compound carries its elements' errors in proportion.", "The states at the Fermi level are averaged over about 0.1 eV.", "A label such as La1 counts that element's sites, in the structure's order.", "The formation energy is relative to double hcp La, ω-Zr (lower in r²SCAN than its usual form) and F₂ molecules.", "Without a U, r²SCAN can turn an insulating oxide or halide with moments into a metal.", "r²SCAN can give a metal moments that are too large, or that the real one lacks, and can choose the wrong order."], "caution": "Some of these results are doubtful; see the notes after them.", "values": {"formation_energy_eV_per_atom": -4.088, "energy_above_hull_meV_per_atom": 89, "cohesive_energy_eV_per_atom": 5.9, "band_gap_eV": 0.0, "states_at_fermi_level_per_eV_per_atom": 0.18, "unenhanced_sommerfeld_coefficient_mJ_per_K2_per_mol_of_atoms": 0.43, "density_g_per_cm3": 4.26, "volume_Å3_per_atom": 15.71, "magnetic_order": "antiferromagnetic", "kind_of_order_is_decided_in_this_method": false, "net_moment_μB_per_formula_unit": 0.0, "dimensions_of_bonding": 3, "is_polar": true, "nearest_neighbours_Å": {"Zr–F": 2.0, "La–F": 2.31}, "neighbours": {"La1 and La3": "8 F at 2.36 to 2.47 Å [LaF₈ triangular dodecahedron]", "La2": "8 F (2 at 2.37, 2 at 2.45 and 4 at 2.48 Å)", "La4": "7 F at 2.31 to 2.64 Å", "Zr1 and Zr4": "6 F at 2.02 to 2.18 Å", "Zr2": "6 F at 2.00 to 2.03 Å [distorted ZrF₆ trigonal prism]", "Zr3": "7 F (6 at 2.02 to 2.06 and 1 at 2.41 Å)", "F1": "2 Zr at 2.15 Å (169° apart)", "F2, F3, F4, F5, F6, F7, F8, F9, F10, F11, F12, F13, F14, F15, F16, F17, F18, F19, F20, F21, F23 and F24": "1 Zr at 2.00 to 2.11 Å and 1 La at 2.31 to 2.48 Å", "F22": "2 Zr at 2.18 and 2.41 Å and 1 La at 2.64 Å"}, "shortest_distances_of_other_pairs_Å": {"La–Zr": 3.92}, "lowest_mixture_of_other_formulas": [{"formula": "ZrF4", "space_group": "P2_1/c", "share_of_atoms": 0.594, "formation_energy_eV_per_atom": -4.045, "structure_is_from": "the Materials Project"}, {"formula": "LaF3", "space_group": "P-3c1", "share_of_atoms": 0.393, "formation_energy_eV_per_atom": -4.508, "structure_is_from": "the Materials Project"}, {"formula": "Zr", "share_of_atoms": 0.012}], "energy_above_that_mixture_meV_per_atom": 89}, "structure": {"cell": {"a": 17.54, "b": 12.499, "c": 12.111, "beta": 133.8}, "sites": [["La", "2a", 0, 0, 0], ["La", "2b", 0, 0.7314, 0.5], ["La", "4c", 0.131, 0.3628, 0.8802], ["La", "4c", 0.2531, 0.0995, 0.6295], ["Zr", "4c", 0.0737, 0.6934, 0.9149], ["Zr", "4c", 0.0706, 0.0351, 0.7427], ["Zr", "4c", 0.1736, 0.2969, 0.2584], ["Zr", "4c", 0.1743, 0.4359, 0.5841], ["F", "2a", 0, 0.6764, 0], ["F", "4c", 0.0258, 0.3296, 0.1641], ["F", "4c", 0.0236, 0.401, 0.39], ["F", "4c", 0.0321, 0.8894, 0.6475], ["F", "4c", 0.0424, 0.8518, 0.9177], ["F", "4c", 0.0812, 0.681, 0.75], ["F", "4c", 0.0856, 0.0624, 0.9209], ["F", "4c", 0.0623, 0.1964, 0.7303], ["F", "4c", 0.0781, 0.5295, 0.901], ["F", "4c", 0.0864, 0.0386, 0.3822], ["F", "4c", 0.0883, 0.6649, 0.2784], ["F", "4c", 0.1185, 0.5886, 0.549], ["F", "4c", 0.1037, 0.1546, 0.1543], ["F", "4c", 0.1176, 0.0634, 0.6323], ["F", "4c", 0.1649, 0.9463, 0.2464], ["F", "4c", 0.1667, 0.809, 0.5958], ["F", "4c", 0.1831, 0.4409, 0.761], ["F", "4c", 0.1877, 0.2807, 0.1053], ["F", "4c", 0.167, 0.4528, 0.1963], ["F", "4c", 0.2002, 0.2733, 0.6296], ["F", "4c", 0.2138, 0.2082, 0.4315], ["F", "4c", 0.2015, 0.423, 0.4343], ["F", "4c", 0.2243, 0.7505, 0.0373], ["F", "4c", 0.2134, 0.9707, 0.9119]], "relaxed_in": "r²SCAN", "before_relaxation": {"source": "a calculated one from the Materials Project", "space_group": "C2", "cell": {"a": 17.921, "b": 12.811, "c": 12.688, "beta": 134.31}, "sites": [["La", "2a", 0, 0, 0], ["La", "2b", 0, 0.7445, 0.5], ["La", "4c", 0.1279, 0.3718, 0.8765], ["La", "4c", 0.2468, 0.1207, 0.6199], ["Zr", "4c", 0.0693, 0.7005, 0.9097], ["Zr", "4c", 0.0789, 0.0437, 0.7514], ["Zr", "4c", 0.1709, 0.296, 0.2483], ["Zr", "4c", 0.172, 0.4489, 0.5933], ["F", "2a", 0, 0.6714, 0], ["F", "4c", 0.0268, 0.3329, 0.1655], ["F", "4c", 0.0289, 0.4092, 0.3915], ["F", "4c", 0.0399, 0.9028, 0.6478], ["F", "4c", 0.0429, 0.8528, 0.932], ["F", "4c", 0.0644, 0.6962, 0.7365], ["F", "4c", 0.069, 0.0562, 0.9031], ["F", "4c", 0.0729, 0.2051, 0.7547], ["F", "4c", 0.0742, 0.5375, 0.8923], ["F", "4c", 0.082, 0.055, 0.4016], ["F", "4c", 0.095, 0.6886, 0.2737], ["F", "4c", 0.1104, 0.593, 0.5668], ["F", "4c", 0.1105, 0.1523, 0.152], ["F", "4c", 0.1407, 0.0823, 0.6684], ["F", "4c", 0.167, 0.9482, 0.2349], ["F", "4c", 0.1681, 0.7991, 0.602], ["F", "4c", 0.1774, 0.4427, 0.7609], ["F", "4c", 0.179, 0.3042, 0.0937], ["F", "4c", 0.1824, 0.4574, 0.251], ["F", "4c", 0.1874, 0.2881, 0.6194], ["F", "4c", 0.2045, 0.2339, 0.4269], ["F", "4c", 0.211, 0.5068, 0.4864], ["F", "4c", 0.2182, 0.7597, 0.0246], ["F", "4c", 0.2194, 0.9781, 0.9279]]}}, "notes_on_the_results": {"notes": ["The crystal's relaxation moved far from the starting structure.", "Through their 8 F, La1 to La3 each share corners with 8 Zr. Through its 7 F, La4 shares an edge with 1 Zr, and corners with 6 Zr. Through its 6 to 7 F, each Zr shares an edge with 0 to 1 La, and corners with 5 to 6 La and 0 to 1 Zr.", "Started from a learned potential's guess instead, DFT ends with 58 of the 61 atoms over 0.15 Å from the places that are given, by up to 1.06 Å for F, in a cell that is strained by up to 4%, and with other spins. That is 166 meV lower for all 61 atoms together, though on another k-mesh.", "Another structure of this formula, one from the Materials Project in space group C2 too, lies 3 meV per atom above the crystal, which counts as a tie, and its volume is about 2% larger.", "The magnetic order is undecided, since the lowest states are too close to rank with confidence.", "Any gap is under 0.05 eV. Its Fermi level lies less than 0.1 eV above a gap of about 0.6 eV, with 1 electron between them for every 61 atoms, and less than 0.1 eV below a gap of about 0.6 eV, with 1 hole between them for every 61 atoms."]}, "run_times": {"relaxation_and_ground_state": ["The learned potential PET-MAD, first guess at the structure, which DFT may not use (61 atoms): 27 s on 4 vCPUs (AMD EPYC).", "r²SCAN single point, 39 runs: from 22 s (61 atoms, 24 k-points, light settings) to 15 min (122 atoms, 32 k-points, spin-polarised) on 16 vCPUs (Intel Xeon), summing to 2.3 h.", "r²SCAN relaxation, 3 runs (61 atoms, spin-polarised): from 3.4 min (24 k-points, 8 steps) to 16 min (45 k-points, 22 steps) on 16 vCPUs (Intel Xeon), summing to 35 min.", "r²SCAN single point with band energies (61 atoms, 105 k-points, bands at 112 k-points, spin-polarised): 12 min on 16 vCPUs (Intel Xeon).", "Together these used 49 vCPU-hours."]}}